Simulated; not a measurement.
{"formula": "ZnHSe", "space_group": "C2/m", "property": "effective masses", "method": {"name": "r²SCAN+rVV10 without spin–orbit coupling or phonons, as the bare bands' conductivity masses, averaged over each edge's carriers at 300 K", "program": "The DFT code and BoltzTraP2 26.3.1", "known_error": "In our tests against HSE06 with spin–orbit coupling, r²SCAN's mean masses were 8% off for the electrons of 12 semiconductors and 13% off for the holes of nine, which were mostly too light."}, "notes": ["The layers lie in the ab plane.", "A carrier's mass is the harmonic mean over directions.", "The distance to the next band is the least at one k-point, among the states within 0.1 eV of the edge.", "Values are capped at 50 mₑ. A heavier mass is only rough, and the interpolation's noise can make it far too light.", "The remaining notes are on the crystal's structure and ground state.", "The gap in r²SCAN+rVV10 is typically 20 to 30% too narrow, by our tests."], "structure": {"cell": {"a": 6.965, "b": 4.02, "c": 8.983, "beta": 103.94}, "sites": [["Zn", "4i", 0.1325, 0, 0.3917], ["H", "4i", 0.0509, 0, 0.9935], ["Se", "4i", 0.2271, 0, 0.6928]], "relaxed_in": "r²SCAN+rVV10", "starting_structure": "a calculated one from the Alexandria database"}, "values": {"electron_mass_mₑ": 0.24, "electron_masses_by_direction_mₑ": {"along b": 0.16, "along a": 0.16, "normal to the ab plane": "over 50"}, "electron_mass_within_layers_mₑ": 0.16, "electron_density_of_states_mass_mₑ": 0.7, "effective_density_of_conduction_states_at_300_K_per_cm3": 1.5e+19, "conduction_bottom_at": "Γ", "distance_to_the_next_conduction_band_eV": 0.44, "hole_mass_mₑ": 0.96, "hole_masses_by_direction_mₑ": {"along b": 0.64, "along a": 0.65, "normal to the ab plane": "over 50"}, "hole_mass_within_layers_mₑ": 0.64, "hole_density_of_states_mass_mₑ": 3.1, "effective_density_of_valence_states_at_300_K_per_cm3": 1.3e+20, "valence_top_at": "Γ", "distance_to_the_next_valence_band_eV": 0.0}, "ground_state": {"method": "r²SCAN+rVV10", "program": "dft", "energy_above_hull_meV_per_atom": 105, "magnetic_order": "none"}, "notes_on_the_results": {"notes": ["Electrons, whose edge lies at Γ: 0.16 mₑ along b, 0.16 along a and 51 normal to the ab plane, with a harmonic mean of 0.24. Within the layers the harmonic mean is 0.16. Their density-of-states mass, with all bands and valleys, is 0.70 mₑ. At the edge's own wavevector, the next band lies 0.72 eV higher. Among the states within 0.1 eV of the edge, that vertical distance falls to about 0.44 eV.", "Holes, whose edge lies at Γ: 0.64 mₑ along b, 0.65 along a and 3000 normal to the ab plane, with a harmonic mean of 0.96. Within the layers the mass runs from 0.64 mₑ along b to 0.65 along a, with a harmonic mean of 0.64. Their density-of-states mass, with all bands and valleys, is 3.07 mₑ. At the edge's own wavevector, the next band lies 0.01 eV lower. Among the states within 0.1 eV of the edge, that vertical distance falls to zero.", "The remaining notes are on the crystal's structure and ground state.", "The crystal's relaxation began in space group P-1 with 6 atoms in the primitive cell, and ended within 0.03 Å of the higher symmetry of space group C2/m."]}, "run_times": {"this_property": ["r²SCAN+rVV10 single point with band energies, 5 runs (6 atoms, 96 k-points): from 5 s (bands at 320 k-points) to 9 s (bands at 202 k-points) on 16 vCPUs (Intel Xeon), summing to 32 s.", "BoltzTraP2, band interpolation and Boltzmann transport (6 atoms, 5 bands, 736 irreducible k-points): 17 s on 4 vCPUs (AMD EPYC).", "Together these used 9.7 vCPU-minutes."]}}